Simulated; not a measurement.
{"molecule": "SnMe2F", "what": "The cross section and rate for the ionisation of fluorodimethyltin by electrons, with its polarisability, in the gas", "formula": "C2H6FSn", "ligands": {"Me": "methyl"}, "about": "Each species is calculated as one molecule in vacuum, in its lowest form found. Molecules are chosen to fill series, and some have never been made.", "series": ["The ions of MMe2F, in the gas", "The ions of SnFX2, in the gas", "The ions of SnMe2X, in the gas", "The ions of SnMeₙF, in the gas", "The ions of SnMe₃₋ₙFₙ, in the gas", "The ions of SnMe2Fₙ, in the gas"], "method": {"structure": "The lowest form found of the neutral, a doublet, from starts that the learned potential OrbMol-v2 proposed. It was relaxed in ωB97X-D3(BJ), in PySCF.", "cross_section": "The binary-encounter-Bethe (BEB) model of Kim and Rudd (Phys. Rev. A 50, 3954), a formula with no fitted constant, on the binding and kinetic energies of Hartree–Fock orbitals from PySCF 2.15.1. Those are in def2-TZVP. The level with the largest share (94%) of the orbital that ωB97X-D3(BJ)'s ion lacks is moved to ωB97M-V's vertical ionisation energy, as is any that lies above that, and the others keep Hartree–Fock's energies, which are often too deep. The rates depend strongly on those levels, so they're rougher than the peak. It's the total over all the ions that a collision gives, but leaves out excitation followed by autoionisation. Orbitals of like energies are listed together. Atoms beyond Ne have that basis uncontracted, and SBKJC core potentials, after Huo and Kim (Chem. Phys. Lett. 319, 576). Ionisation from those cores is left out.", "on_G₀W₀'s_levels": "The same sum, on ωB97X-D3(BJ)'s orbitals in that basis, with their binding energies from PySCF's G₀W₀ (density-fitted, by analytic continuation), and with no level moved. Each estimates a band of the photoelectron spectrum, without spin–orbit coupling, though beyond about 20 eV a real band often breaks up into satellites. Levels that DFT puts deeper than 40 eV only keep DFT's energies, and are marked so. A level's make-up is Löwdin's, in the free atoms' orbitals. Each spin has levels of its own, which only roughly stand for the ion's multiplets.", "dipole_and_polarisability": "ωB97M-V without its VV10 term, in PySCF, with all electrons in x2c-TZVPPall and diffuse functions. The polarisability is the electronic part alone, from the dipole in small static fields."}, "checks_against_measurements": ["On 13 measured peak cross sections of main-group molecules (etchants, CO2 and halides of Si, Ga, Ge and Sn), BEB on Hartree–Fock's levels is off by a mean of 1.54 Å² (20.6%), and it misses the limits that were set beforehand (20% in values, 50% in their differences, and 85% of those with the right sign). Its mean signed error is -9.8%, and its largest is 3.71 Å². Its differences between related molecules are 38% off, and 10 of the 11 that are clearly not zero have the right sign. On those 13, BEB on G₀W₀'s levels is off by 22.7%, and misses the limits too. On 7 more (alcohols, oxides of nitrogen and C2H2), which are too few to judge, the two are off by 12.5% and 20.6%, or 16.1% and 19.5% with a rough value for SiMe4.", "The rates, and the cross sections away from the peak, aren't checked.", "On 240 measured photoelectron bands up to 20 eV, of 50 small closed-shell molecules with no metal (matched in order), G₀W₀ is off by a mean of 0.24 eV (1.6%) and at most 1.0 eV, which passes the limit of 3% that was set beforehand. On 58 measured first bands of closed shells, many with heavy atoms, G₀W₀ is off by a mean of 0.15 eV (1.3%) and at most 0.5 eV, which passes the limit of 3% that was set beforehand. Radicals' aren't checked.", "On 16 measured polarisabilities (of hydrides, halides, three metallocenes and OsO4), ωB97M-V is off by a mean of 0.31 Å³ (3.6%), which passes the limit of 6% that was set beforehand, as do its trends. It had no case like this one, so this counts as unchecked."], "vertical_ionisation_energy_eV": {"ωB97M-V": 8.06, "PBE0-D3(BJ)": 8.04, "r²SCAN-D4": 8.05, "B2GP-PLYP-D3(BJ)": 8.03, "CCSD(T)": 8.05}, "Hartree–Fock_orbitals_[binding_eV,kinetic_eV,electrons]": [[8.8, 19.4, 1, "moved to the ionisation energy"], [10.6, 26.1, 1], [11.4, 28.0, 1], [13.4, 37.2, 1], [14.2, 45.8, 1], [15.2, 41.6, 2], [15.2, 60.1, 1], [15.4, 26.1, 3], [15.4, 49.2, 1], [15.6, 25.7, 1], [15.6, 43.5, 1], [15.7, 63.7, 2], [15.9, 54.7, 1], [17.3, 55.3, 1], [17.9, 47.0, 1], [25.5, 32.3, 3], [26.0, 31.5, 1], [40.2, 104.1, 2], [305.5, 435.9, 4], [713.1, 1013.4, 2]], "BEB_cross_section_Å²": {"10 eV": 0.291, "12 eV": 0.689, "15 eV": 1.42, "20 eV": 3.63, "30 eV": 6.91, "50 eV": 9.62, "70 eV": 10.2, "100 eV": 10.0, "200 eV": 8.0, "500 eV": 4.73, "1000 eV": 2.88}, "its_peak": {"eV": 76, "Å²": 10.2}, "BEB_rate_coefficient_for_Maxwellian_electrons_m³_per_s": {"kT = 2 eV": {"value": 3.8e-16, "with_the_methods'_highest_and_lowest_ionisation_energies": [3.8e-16, 3.8e-16]}, "kT = 3 eV": {"value": 2.4e-15, "with_the_methods'_highest_and_lowest_ionisation_energies": [2.4e-15, 2.4e-15]}, "kT = 5 eV": {"value": 1.4e-14, "with_the_methods'_highest_and_lowest_ionisation_energies": [1.4e-14, 1.4e-14]}, "kT = 10 eV": {"value": 7e-14, "with_the_methods'_highest_and_lowest_ionisation_energies": [7e-14, 7.1e-14]}}, "on_G₀W₀'s_levels": {"G₀W₀_levels_[binding_eV,kinetic_eV,electrons,make-up]": [[8.3, 22.5, 1, "47% Sn 5p"], [10.3, 31.0, 1, "68% C 2p"], [10.8, 33.2, 1, "69% C 2p"], [12.6, 54.7, 1, "52% F 2p, 29% C 2p"], [13.0, 63.5, 1, "66% F 2p"], [13.3, 75.4, 3, "88% F 2p"], [13.4, 72.9, 1, "82% F 2p"], [14.5, 26.6, 6, "58% C 2p, 36% H 1s"], [14.7, 26.1, 2, "57% C 2p, 34% H 1s"], [15.7, 41.0, 1, "39% F 2p, 28% Sn 5s"], [16.1, 35.2, 1, "35% Sn 5s, 30% F 2p"], [22.5, 33.1, 3, "52% C 2s, 39% H 1s"], [22.8, 31.8, 1, "51% C 2s, 37% H 1s"], [34.2, 104.7, 2, "91% F 2s"], [279.5, 435.5, 4, "99% C 1s", "DFT's"], [671.6, 1012.9, 2, "100% F 1s", "DFT's"]], "BEB_cross_section_Å²": {"10 eV": 0.211, "12 eV": 0.625, "15 eV": 1.6, "20 eV": 4.28, "30 eV": 7.97, "50 eV": 10.9, "70 eV": 11.5, "100 eV": 11.1, "200 eV": 8.84, "500 eV": 5.2, "1000 eV": 3.16}, "its_peak": {"eV": 73, "Å²": 11.5}, "BEB_rate_coefficient_for_Maxwellian_electrons_m³_per_s": {"kT = 2 eV": 3.5e-16, "kT = 3 eV": 2.5e-15, "kT = 5 eV": 1.6e-14, "kT = 10 eV": 8e-14}, "agreement": "Its first level, at 8.35 eV, is 3% above ωB97M-V's vertical ionisation energy. Its peak is 12% above that on Hartree–Fock's levels, and its rate at kT = 3 eV is 5% above theirs."}, "in_ωB97M-V": {"dipole_moment_D": 3.14, "mean_polarisability_Å³": 10.4}, "atoms_in_ωB97X-D3(BJ)_Å": "Sn 0.000 0.000 0.000; C -1.410 -0.069 -1.620; H -1.831 -1.069 -1.712; H -0.926 0.212 -2.556; H -2.207 0.640 -1.387; C 0.748 1.981 0.364; H 1.332 2.331 -0.487; H 1.366 1.989 1.261; H -0.116 2.633 0.514; F -1.157 -0.272 1.544", "run_times": ["ωB97X-D3(BJ) relaxations of a neutral species, with its vibrations, and its single points in four functionals and with spin–orbit coupling, and its ions at that structure, its Hartree–Fock orbitals and its dipole in small fields, in PySCF (10 atoms): 604 s on 4 vCPUs (AMD EPYC).", "ωB97X-D3(BJ) single points of a neutral and its cation, with the neutral's Hartree–Fock orbitals and G0W0 levels, in PySCF (10 atoms): 75 s on 4 vCPUs (Intel Xeon)."]}